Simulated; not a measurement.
{"formula": "K3Ag2PdF9", "space_group": "P-3m1", "property": "electric field gradients and quadrupole couplings", "method": {"name": "r²SCAN", "program": "dft", "known_error": "In our tests on 74 crystals, 83 quadrupole couplings of various elements lay typically 10% from the measured ones, and within 25% four times in five, though small ones can be far off."}, "notes": ["The gradients are for atoms at rest. Vzz is the tensor's principal value of largest size. A coupling is the size of eQVzz/h, for the isotope's tabulated quadrupole moment Q (Stone, IAEA, INDC(NDS)-0833, 2021). A site's number counts its element's sites in the structure's order.", "The remaining notes are on the crystal's structure and ground state.", "r²SCAN puts Cu's and Ag's filled d levels too high, so such a compound's gap is typically 1 to 2 eV too narrow, and can close."], "values": {"sites": {"K1": {"Vzz_1e21_V_per_m2": 0.56, "asymmetry": 0.0, "Vzz_axis": "along c", "isotope": "39K", "quadrupole_coupling_size_MHz": 0.82, "highest_NQR_line_MHz": 0.41}, "K2": {"Vzz_1e21_V_per_m2": -0.69, "asymmetry": 0.0, "Vzz_axis": "along c", "isotope": "39K", "quadrupole_coupling_size_MHz": 1.01, "highest_NQR_line_MHz": 0.503}, "Ag": {"Vzz_1e21_V_per_m2": -0.129, "asymmetry": 0.0}, "Pd": {"Vzz_1e21_V_per_m2": null}, "F1": {"Vzz_1e21_V_per_m2": 8.85, "asymmetry": 0.02}, "F2": {"Vzz_1e21_V_per_m2": 18.8, "asymmetry": 0.0}}}, "structure": {"cell": {"a": 6.114, "c": 7.482}, "sites": [["K", "1a", 0, 0, 0], ["K", "2d", "1/3", "2/3", 0.2846], ["Ag", "2d", "1/3", "2/3", 0.8177], ["Pd", "1b", 0, 0, 0.5], ["F", "3e", 0.5, 0, 0], ["F", "6i", 0.1538, 0.8462, 0.6552]], "relaxed_in": "r²SCAN", "starting_structure": "a calculated one from the Alexandria database"}, "ground_state": {"method": "r²SCAN", "program": "dft", "energy_above_hull_meV_per_atom": 18, "magnetic_order": "none"}, "notes_on_the_results": {"notes": ["In 10²¹ V/m², Vzz comes out as +0.42 (asymmetry 0.00) at Pd. That isn't given as a value, since it's what is left of large parts that cancel, on which our codes have disagreed."]}, "run_times": {"this_property": ["r²SCAN single point with electric field gradients (15 atoms, 144 k-points): 19 s on 4 vCPUs (Intel Xeon)."]}}